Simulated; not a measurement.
{"formula": "Si", "space_group": "C2/m", "property": "effective masses", "method": {"name": "r²SCAN without spin–orbit coupling or phonons, as the bare bands' conductivity masses, averaged over each edge's carriers at 300 K", "program": "Our DFT code and BoltzTraP2 26.3.1", "known_error": "In our tests against HSE06 with spin–orbit coupling, r²SCAN's mean masses were 8% off for the electrons of 12 semiconductors and 13% off for the holes of nine, which were mostly too light."}, "notes": ["A carrier's mass is the harmonic mean over directions.", "The distance to the next band is the least at one k-point, among the states within 0.1 eV of the edge.", "Coordinates of k are in the reciprocal axes of the conventional cell."], "caution": "The crystal's structure or ground state is in some doubt; see the notes after the results.", "structure": {"cell": {"a": 10.725, "b": 3.84, "c": 6.544, "beta": 106.13}, "sites": [["Si", "4i", 0.0174, 0, 0.1843], ["Si", "4i", 0.2381, 0, 0.3899], ["Si", "4i", 0.4395, 0, 0.3165]], "relaxed_in": "r²SCAN", "starting_structure": "a calculated one from the Open Quantum Materials Database"}, "values": {"electron_mass_mₑ": 0.31, "electron_masses_by_direction_mₑ": {"along b": 0.14, "at 2° from a": 0.54, "at 2° from the normal to the ab plane": 2.3}, "electron_density_of_states_mass_mₑ": 1.0, "effective_density_of_conduction_states_at_300_K_per_cm3": 2.6e+19, "conduction_bottom_at": "near k = (0.74, 0, 0.07)", "distance_to_the_next_conduction_band_eV": 1.05, "hole_mass_mₑ": 0.3, "hole_masses_by_direction_mₑ": {"along b": 0.14, "at 3° from a": 0.43, "at 3° from the normal to the ab plane": 2.7}, "hole_density_of_states_mass_mₑ": 0.54, "effective_density_of_valence_states_at_300_K_per_cm3": 9.9e+18, "valence_top_at": "zone-boundary point k = (1, 0, −0.5)", "distance_to_the_next_valence_band_eV": 0.71}, "measured": ["Measured on Si (phase not stated): electron mass 0.19 m_e (light electrons (smaller of two masses)).", "Measured on Si (Fd-3m): electron mass 0.26 mₑ (a conductivity mass).", "Measured on Si (phase not stated): electron mass 0.19 m_e (smallest effective mass).", "Measured on Si (phase not stated): electron mass 0.19 m_e (lowest value of the anisotropic mass).", "Measured on Si (Fd-3m): hole mass 0.537 m_e.", "Measured on Si (phase not stated): hole mass 0.16 m_e (lowest hole mass).", "Measured on Si (phase not stated): hole mass 0.16 m_e (smallest effective mass).", "Measured on Si (Fd-3m): hole mass 0.49 m_e (300 K)."], "ground_state": {"method": "r²SCAN", "program": "our DFT code", "energy_above_hull_meV_per_atom": 99, "magnetic_order": "none"}, "repeats": [{"of": "a calculation of effective masses", "report": ["Carrier masses, on the structure that our DFT code relaxed, by BoltzTraP2 on VASP's bands in r²SCAN without spin–orbit coupling, whose gap is 0.83 eV. They are averaged over the carriers in all of a band edge's valleys at 300 K, with one relaxation time. Below, k is in the reciprocal axes of the conventional cell.", "Electrons, whose edge lies at a point near k = (0.74, 0, 0.07): 0.14 mₑ along b, 0.53 at 2° from a and 2.28 at 2° from the normal to the ab plane, with a harmonic mean of 0.31. Their density-of-states mass, with all bands and valleys, is 1.03 mₑ. At the edge's own wavevector, the next band lies 1.45 eV higher. Among the states within 0.1 eV of the edge, that vertical distance falls to about 1.07 eV.", "Holes, whose edge lies at the zone-boundary point k = (1, 0, −0.5): 0.14 mₑ along b, 0.43 at 3° from a and 2.73 at 3° from the normal to the ab plane, with a harmonic mean of 0.30. Their density-of-states mass, with all bands and valleys, is 0.54 mₑ. At the edge's own wavevector, the next band lies 1.04 eV lower. Among the states within 0.1 eV of the edge, that vertical distance falls to about 0.71 eV.", "Each run chooses its own uniform k-mesh, which here has 432 points, so part of any difference from another run may be the mesh's."], "run_times": {"this_calculation": ["BoltzTraP2, band interpolation and Boltzmann transport (6 atoms, 2 bands, 621 irreducible k-points): 7 s on 4 vCPUs (Intel Xeon)."]}}], "notes_on_the_results": {"notes": ["The remaining notes are on the crystal's structure and ground state.", "Another structure of this formula, a measured one (COD 4104917) in space group Fd-3m, lies 99 meV per atom below the crystal.", "At its size, the gap in r²SCAN is typically 20 to 40% too narrow, by our tests, and can be under half the real one."]}, "run_times": {"this_property": ["Our DFT code, r²SCAN single point with band energies, 2 runs (6 atoms, 192 k-points): 6 s (bands at 1 k-point) and 10 s (bands at 121 k-points) on 4 vCPUs (Intel Xeon).", "Our DFT code, r²SCAN single point with band energies, 4 runs (6 atoms, 192 k-points): from 3 s (bands at 320 k-points) to 9 s (bands at 277 k-points) on 16 vCPUs (Intel Xeon), summing to 25 s.", "BoltzTraP2, band interpolation and Boltzmann transport (6 atoms, 2 bands, 621 irreducible k-points): 7 s on 4 vCPUs (Intel Xeon).", "Together these used 8.2 vCPU-minutes."]}}